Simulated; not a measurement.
{"formula": "Cs2TlAgBr6", "space_group": "Fm-3m", "property": "relaxed structure and ground state", "method": {"name": "LDA", "program": "dft", "in_general": "The crystal is relaxed with density functional theory in a plane-wave PAW code, using LDA, the local density approximation, with spin. DFT starts from a learned potential's guess (PET-MAD or PET-OMat) where that lies near the starting structure, and from the starting structure too where the guess goes far. A few collinear magnetic orders are tried wherever a moment survives, and the relaxation keeps the starting symmetry unless such an order lowers it. All this is at 0 K, for perfectly ordered crystals, without zero-point energy, spin–orbit coupling, a Hubbard U or long-range dispersion forces.", "caveats": ["Its PAW files were made for PBE, and in tests two programs' LDA formation energies typically differed by 0.01 eV per atom, and by 0.02 in oxides."]}, "values": {"volume_Å3_per_atom": 31.67, "density_g_per_cm3": 5.54, "formation_energy_eV_per_atom": -1.043, "band_gap_eV": 0.0, "magnetic_order": "none"}, "structure": {"cell": {"a": 10.82}, "sites": [["Cs", "8c", 0.25, 0.25, 0.25], ["Tl", "4a", 0, 0, 0], ["Ag", "4b", 0.5, 0.5, 0.5], ["Br", "24e", 0.255, 0, 0]], "relaxed_in": "LDA", "starting_structure": "a calculated one from the Materials Project", "before_relaxation": {"space_group": "Fm-3m", "cell": {"a": 11.148}, "sites": [["Cs", "8c", 0.25, 0.25, 0.25], ["Tl", "4a", 0, 0, 0], ["Ag", "4b", 0.5, 0.5, 0.5], ["Br", "24e", 0.2515, 0, 0]]}}, "notes_on_the_results": {"notes": ["Relaxed Cs₂TlAgBr₆: space group Fm-3m, 10 atoms in the primitive cell, 31.67 Å³ per atom, 5.54 g/cm³", "Neighbours: Cs has 12 Br at 3.83 Å [CsBr₁₂ cuboctahedron]. Tl has 6 Br at 2.76 Å [TlBr₆ octahedron]. Ag has 6 Br at 2.65 Å [AgBr₆ octahedron]. Br has 1 Ag at 2.65 Å, 1 Tl at 2.76 Å (Ag–Br–Tl 180°) and 4 Cs at 3.83 Å.", "Formation energy: −1.043 eV per atom, from bcc Cs (space group Im-3m), hcp Tl (space group P6_3/mmc), fcc Ag (space group Fm-3m) and solid Br₂ (space group Cmce).", "Magnetism: no moments. No lower state came from starting with parallel spins.", "Band gap (LDA): none, as the valence and conduction bands overlap, by at least 0.40 eV. The density of states at the Fermi level, averaged over about 0.1 eV, is 0.23 per eV per atom."]}, "run_times": {"this_calculation": ["LDA single point, 5 runs (10 atoms): from 4 s (3×3×3 k-mesh, spin-polarised) to 6 s (7×7×7 k-mesh) on 4 vCPUs (AMD EPYC), summing to 24 s.", "LDA relaxation (10 atoms, 5×5×5 k-mesh, 5 steps): 7 s on 4 vCPUs (AMD EPYC).", "LDA single point with band energies, 4 runs (10 atoms, 5×5×5 k-mesh): from 5 s (bands at 21 k-points) to 13 s (bands at 109 k-points) on 4 vCPUs (AMD EPYC), summing to 31 s.", "Together these used 4.1 vCPU-minutes."]}}